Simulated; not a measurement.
{"property": "capture of carriers at a defect's level", "host": "quartz-type GeO₂", "formula": "GeO2", "space_group": "P3_121", "defect": "S on a site of O", "symbol": "S_O", "level": "(+2/+1)", "method": "Every value is calculated by DFT, and not measured, in our plane-wave PAW DFT code. Each is under its method's name: the screened hybrid HSE06; DD-r²SCAN, which is r²SCAN with a share of 1/ε∞ = 0.339 of unscreened exact exchange; the middle-range hybrid HISS; or plain r²SCAN, whose gap is too narrow. The cell has 126 sites, on r²SCAN's lattice, with one mean-value k-point and smooth cutoffs centred on 510 eV (HSE06 and HISS) and 540 eV (DD-r²SCAN and r²SCAN). Each charge's start came from a search of many sites, shapes and spins in r²SCAN and HSE06, on an earlier build. HSE06 relaxed those starts. To find two states that a downhill path joins, one charge's structure is then given the other charge and relaxed. Each method relaxed both states at those spins, and followed each along the line through the minima, with closed shells kept unpolarised. Lower electronic states were searched for at both minima's structures, and not at the other points. The points take a looser SCF tolerance than the default, which moved a test's energy by under 0.2 meV. Where the carrier leaves its orbital on the defect, the difference of the two curves is extended as a straight line. Levels have Kumagai and Oba's correction (Phys. Rev. B 89, 195205), and count from that method's own band edges. The ions beyond the cell are added, as a second vibration that a point charge displaces, to the relaxation energies, Huang–Rhys factors, light, barriers and cross-sections. Cross-sections follow Alkauskas, Yan and Van de Walle (Phys. Rev. B 90, 075202), on each method's anharmonic curves. All take HSE06's electron–phonon coupling with the bands within 26 meV of the edge, uncorrected for the cell's charge, and a point charge's Sommerfeld factor at HSE06's harmonic mean mass. That analysis is by our own code. There is no spin–orbit coupling, dispersion term, vibrational entropy or narrowing of the gap by vibrations.", "lab_check": {"result": "This kind missed most of the marks that were set before it was compared with measurements. Only its levels passed. The figures are HSE06's, mostly for Si, Ge and GaN, and no gate oxide or silicon nitride was checked.", "levels": "Passed in HSE06 and DD-r²SCAN, and missed in the other two. 55 of 57 were found, and missed by 0.13 eV on average (10% of the gap), and by up to 0.67. DD-r²SCAN's missed by 0.13, HISS's by 0.18 and r²SCAN's by 0.28. Differences within a host missed by 0.14 eV, which is 90% of their mean size, though those over 0.2 eV had the right sign in 93% of pairs. The only three in oxides (Ga₂O₃ and ZnO) were all about 0.4 eV too shallow (34 to 71% of their depth). HSE06's gaps of GaN and AlN are 8% too narrow, and the other hybrids' 5 to 16% too wide. Oxides' gaps may be further off.", "relaxation_energies": "Missed. 20 were too large by 0.17 eV on average (53% of the measured mean), as an offset and not a factor, and the other hybrids' were larger still. In GaN about 0.07 eV of that comes from how the measured ones are defined. Changes within a host were good to 28%, and those over 0.1 eV had the right sign in 96% of pairs. Ten phonon energies were 37% too low, largely as they leave out the ions beyond the cell.", "light": "Missed. All 16 energies were too low, by 0.45 eV on average (17%; DD-r²SCAN's missed by 12% and HISS's by 11%) and by up to 1.3 in ZnO, though changes over 0.2 eV within a host all had the right sign. Ten widths in GaN were within 11% on average, but their order was unreliable.", "cross_sections": "Missed badly. 30 of 44 got a value. The 16 that release under three times their relaxation energy were off by a median factor of 10, and by up to 10⁵. The other 14 were off by a median factor of about 6,000, and by up to 10¹⁰ or more, nearly all too low, as were all 7 at attractive centres.", "barriers": "Missed. The cross-sections' own had a value for only 11, which missed by 0.02 eV on average, or as much as their size. Of the 16 classical barriers on the curves, 8 were under 0.1 eV, and the rest were 0.12 to 2.3 eV. So a high barrier or a small cross-section here doesn't show that the real capture is slow."}, "known_error": "A random sample, of 69 levels of 25 defects, was repeated in HSE06 in a cell about twice as large, at one k-point. In gaps over 2 eV the levels moved by 0.3% of the gap on average, the relaxation energies by 1.5% of their mean and the barriers by 5% of theirs. In narrower gaps those were 1.3%, 7% and 27%, the last mostly in a few cases. Cross-sections typically moved under twofold, but at worst by over 10⁵ (in Ge). By the later, fuller set of those repeats, about one in nine distances between the minima, and one in seven Huang–Rhys factors, moved by 10% or more. Searching 26 crossings in all coordinates changed their barriers by about 20% of their mean, and lowered 5 by over 0.1 eV. In a small cell, VASP's HSE06 repeated 172 sums of the two relaxation energies to 0.3% of their mean in the wider gaps, and to 0.5% in the narrower. In one more it ended in another electronic state, and was 55% higher. A barrier that rests on an extended curve is rough. Searching 61 defects again, with three times the random moves, found a lower state at 7 of their 183 stable charges (4%).", "definitions": "Q is the mass-weighted distance along the straight line from the higher charge's minimum (x = 0) to the lower's (x = 1). A charge's relaxation energy is its energy at the other's structure above its own minimum. Its phonon energy is from the cell's curvature along Q about that minimum, and its Huang–Rhys factor counts the phonons in its relaxation. A barrier on the curves is the least classical energy at which the two states meet, with the carrier at its band's edge. Tunnelling or a crossing off the line can make a real activation energy far lower, and a repulsive centre's field adds to it. Marcus's is (released − λ)²/4λ, for the mean relaxation energy λ, where the two are within twofold. A capture is inverted if it releases more than the final charge's relaxation energy. Light's energies are vertical ones, between the level and that band's edge. They're given where they lie in the gap and both charges keep the carrier on the defect, and don't show that it glows. A width is at half height, for a Gaussian. It takes one vibration along the line for all those in the cell, and so is narrower than they would give wherever soft and stiff ones both take part. A cross-section is for direct capture by many phonons alone, into one final structure, and is the coefficient over √(3kT/m), with the density-of-states mass. It leaves out capture through excited or hydrogen-like states, other vibrations, Auger capture and light, so a real one can be far larger. The carrier is taken to be in its band, though many oxides trap holes by themselves. A host's atom between the sites, with an empty site beside it, has sometimes just swung aside by about 1 Å, with its bonds whole. A small v is a vacancy.", "notes_with_values_in_HSE06_unless_they_name_another_method": ["Some of these results are doubtful; see the notes after them."], "band_gap_eV": {"HSE06": 5.58, "DD-r²SCAN": 7.82, "HISS": 6.91, "r²SCAN": 4.22}, "level_above_valence_band_eV": {"HSE06": 1.17, "DD-r²SCAN": 2.01, "HISS": 1.63, "r²SCAN": 0.15}, "distance_between_the_minima_u½Å": {"HSE06": 9.86, "DD-r²SCAN": 9.92, "HISS": 9.99, "r²SCAN": 9.69}, "longest_move_of_an_atom_Å": {"HSE06": 1.16, "DD-r²SCAN": 1.16, "HISS": 1.16, "r²SCAN": 1.14}, "part_of_each_relaxation_energy_from_ions_beyond_the_cell_eV": 0.29, "states": [{"charge": 2, "net_spin_μB": 0, "structure_in_HSE06": "One O lies between the sites, with 1 S at 1.68 Å and 2 Ge at 1.96 to 2.06 Å. One S lies 0.80 Å from a 2-fold site of O, with 1 O at 1.68 Å and 2 Ge at 2.32 to 2.44 Å. A 2-fold site of O is empty, 1.15 Å from the O and 2.65 Å from the S. Those two atoms are 1.68 Å apart.", "relaxation_energy_eV": {"HSE06": 2.42, "DD-r²SCAN": 2.9, "HISS": 2.97, "r²SCAN": 1.46}, "phonon_energy_meV": {"HSE06": 34, "DD-r²SCAN": 36, "HISS": 36, "r²SCAN": 31}, "Huang_Rhys_factor": {"HSE06": 67.0, "DD-r²SCAN": 76.0, "HISS": 78.0, "r²SCAN": 40.0}}, {"charge": 1, "net_spin_μB": 1, "structure_in_HSE06": "One S lies 0.54 Å from a 2-fold site of O, with 2 Ge at 2.26 to 2.28 Å and 1 O at 2.92 Å.", "relaxation_energy_eV": {"HSE06": 3.09, "DD-r²SCAN": 3.51, "HISS": 3.52, "r²SCAN": 2.98}, "phonon_energy_meV": {"HSE06": 16, "DD-r²SCAN": 16, "HISS": 16, "r²SCAN": 15}, "Huang_Rhys_factor": {"HSE06": 180.0, "DD-r²SCAN": 200.0, "HISS": 200.0, "r²SCAN": 180.0}}], "electron_capture": {"reaction": "S_O(+2) + e⁻ → S_O(+1)", "centre": "attractive", "energy_released_eV": {"HSE06": 4.42, "DD-r²SCAN": 5.82, "HISS": 5.29, "r²SCAN": 4.06}, "barrier_on_the_curves_eV": {"HSE06": "not found, as the level stops moving", "DD-r²SCAN": "not found, as the level stops moving", "HISS": "not found, as the level stops moving", "r²SCAN": "not found, as the level stops moving"}, "Marcus's_barrier_eV": {"HSE06": 0.25, "DD-r²SCAN": 0.53, "HISS": 0.32}, "emitted_light_eV": {"HSE06": 1.33, "DD-r²SCAN": 2.31, "HISS": 1.77, "r²SCAN": 1.08}, "its_width_at_0_K_eV": {"DD-r²SCAN": 0.61, "HISS": 0.6}, "no_cross_section": "The curves give none."}, "hole_capture": {"reaction": "S_O(+1) + h⁺ → S_O(+2)", "centre": "repulsive", "energy_released_eV": {"HSE06": 1.17, "DD-r²SCAN": 2.01, "HISS": 1.63, "r²SCAN": 0.15}, "Marcus's_barrier_eV": {"HSE06": 0.23, "DD-r²SCAN": 0.11, "HISS": 0.2}, "absorbed_light_that_frees_the_carrier_eV": {"HSE06": 4.26, "DD-r²SCAN": 5.52, "HISS": 5.14, "r²SCAN": 3.14}, "doubts_on_the_cross_section": "The coupling along the line is very weak, as it is where symmetry forbids it, so other vibrations, or a band just past the edge, may carry the capture. The coupling was taken at a minimum beyond the stretch over which the curves follow one orbital, so it may be another orbital's. A point charge overstates the repulsion of so heavy or weakly screened a carrier.", "direct_multiphonon_cross_section_at_300_K_cm²": {"HSE06": "under 1e-24", "DD-r²SCAN": "under 1e-24", "HISS": "under 1e-24", "r²SCAN": "under 1e-24"}, "in_HSE06": {"coupling_eV_per_u½Å": 0.0023, "coupling_taken_at": "S_O(+2)", "Sommerfeld_factor_at_300_K": 2.2e-09}}, "agreement_between_methods": {"the_level_lies": {"in the gap's lower half": "HSE06, DD-r²SCAN, HISS and r²SCAN"}, "the_electron's_capture_is": {"inverted": "HSE06, DD-r²SCAN, HISS and r²SCAN"}, "the_hole's_capture_is": {"not inverted": "HSE06, DD-r²SCAN, HISS and r²SCAN"}, "range_of_λ_among_the_hybrids_as_percent_of_its_mean": 16}, "atoms_in_HSE06": {"orbital_that_takes_the_carrier": "By Löwdin's projections at x = 0.5 and one k-point, which can make like atoms differ, it has 56% on S1 (mostly p) and 23% on O1 (mostly p), and 3% on the half of the atoms that is furthest from the defect.", "bonds_and_near_distances_that_change_most_Å_from_+2_to_+1": ["O1–S1 1.682 → 2.942", "Ge2–O1 2.057 → 1.753", "Ge1–O1 1.955 → 1.741", "Ge3–S1 2.438 → 2.259", "Ge2–O3 1.702 → 1.748", "O2–Ge4 1.785 → 1.742"], "columns": "atom | place at x = 0, in Å from the defect's middle | move to x = 1, in Å | moments at x = 0 and 1, in μB | Bader charges likewise", "nearest_atoms": ["O1 | 0.12 -0.25 -0.26 | -1.02 -0.53 -0.14 | 0.00 0.02 | -1.22 -1.29", "S1 | 0.79 0.96 0.70 | 0.29 0.22 -0.13 | 0.00 0.77 | 0.23 -0.34", "Ge1 | 0.47 -2.12 0.17 | -0.37 -0.01 -0.12 | 0.00 0.00 | 2.54 2.59", "Ge2 | -0.64 0.59 -1.98 | -0.17 -0.33 0.16 | 0.00 0.01 | 2.54 2.59", "Ge3 | 2.62 2.35 -0.10 | 0.17 0.17 0.08 | 0.00 0.03 | 2.38 2.40", "O2 | -1.65 -0.46 -2.87 | 0.01 0.06 -0.31 | 0.00 0.00 | -1.26 -1.29", "O3 | 0.93 0.79 -2.58 | -0.08 -0.29 0.31 | 0.00 0.04 | -1.28 -1.29", "O4 | -1.52 2.80 1.50 | 0.18 -0.08 -0.10 | 0.00 0.03 | -1.30 -1.30", "Ge4 | -3.26 -0.17 -3.58 | -0.02 0.04 -0.11 | 0.00 0.00 | 2.60 2.60"]}, "curves_in_HSE06": {"columns": "x | Q in u½Å | the cell's energy in eV above its own minimum, of S_O(+2) | of S_O(+1). Brackets mark a point that the curve leaves out, as one charge's electrons are changing their state there or before it, and a dash one that wasn't obtained.", "points": ["-0.37 | -3.63 | 2.609 | –", "-0.28 | -2.78 | 1.423 | –", "-0.20 | -1.93 | 0.630 | (4.061)", "-0.12 | -1.15 | 0.204 | (3.530)", "0.00 | 0.00 | 0.000 | (2.795)", "0.10 | 0.99 | 0.111 | 2.140", "0.20 | 1.97 | 0.382 | 1.553", "0.30 | 2.96 | 0.735 | 1.086", "0.40 | 3.94 | 1.109 | 0.745", "0.50 | 4.93 | 1.450 | 0.505", "0.60 | 5.91 | 1.719 | 0.334", "0.70 | 6.90 | 1.902 | 0.204", "0.80 | 7.89 | 2.012 | 0.100", "0.90 | 8.87 | 2.077 | 0.027", "1.00 | 9.86 | 2.130 | 0.000", "1.23 | 12.14 | 2.360 | 0.175", "1.42 | 14.02 | 2.812 | 0.629", "1.61 | 15.88 | 3.602 | 1.430", "1.80 | 17.71 | (4.784) | 2.629"]}, "host_crystal": {"primitive_cell_Å": ["4.9873 0.0000 0.0000", "-2.4936 4.3191 0.0000", "0.0000 0.0000 5.6746"], "supercell_matrix": [[0, 1, -2], [2, -1, 0], [-3, -2, 0]], "nearest_image_Å": 12.4, "means_over_directions_in_r²SCAN": {"optical_permittivity": 2.95, "static_permittivity": 5.92, "mean_longitudinal_optical_phonon_meV": 88}, "masses_of_one_band_and_valley_in_HSE06": {"electron": {"density_of_states": 0.41, "harmonic_mean": 0.41}, "hole": {"density_of_states": 10.0, "harmonic_mean": 4.3}}}, "notes_on_the_results": {"notes_with_values_in_HSE06_unless_they_name_another_method": ["This S_O(+2) lies 0.10 eV above the lowest that was found at that charge, and so is metastable. The level between the two charges' lowest states is at 1.27 eV from the valence band's edge.", "The search for starts, in HSE06 or r²SCAN, met a state well under its own lowest S_O(+2), at this charge or another, in which the host had rearranged further or another defect had formed. That state wasn't taken as a start.", "At the other charge's structure S_O(+2) has a lower electronic state than the one whose values are given: by 0.33 eV in HSE06 (net spin 2 μB), 0.58 eV in DD-r²SCAN (net spin 2 μB), 0.49 eV in HISS (net spin 2 μB) and 0.26 eV in r²SCAN (net spin 2 μB).", "The search for starts, in HSE06 or r²SCAN, met a state well under its own lowest S_O(+1), at this charge or another, in which the host had rearranged further or another defect had formed. That state wasn't taken as a start.", "In HSE06, DD-r²SCAN, HISS and r²SCAN the level stops moving along the line before it reaches the conduction band. An excited state, which an extended curve may follow, or other motions could still take it there, so this doesn't show that electrons are captured slowly.", "In HSE06 and r²SCAN the curves leave out one or more points at or between the minima, from where the energy or slope breaks from their trend, so barriers beyond that are less sure.", "In HSE06, DD-r²SCAN, HISS and r²SCAN an atom moves by over 0.6 Å, so one straight vibration describes the change only roughly.", "In r²SCAN the relaxation energy of S_O(+2) is from a calculated point that the curves leave out, where the carrier has partly spread. The extended curve passes above it, at 1.66 eV, since the spreading lowers that point and the extension can overshoot."]}, "run_times": ["HSE06 relaxation and search for lower electronic states in our DFT code, 4 runs (126 atoms): 19 to 28 s each on one H100.", "HSE06 in our DFT code: both charges' relaxations, the points of both curves, and the searches for lower electronic states (126 atoms): 220 s on one H100.", "HSE06 relaxation of the perfect supercell, and band edges in the primitive cell, in our DFT code (126 atoms): 12 s on one H100.", "HSE06 electron–phonon couplings with the band edges in our DFT code (126 atoms): 46 s on one H100.", "DD-r²SCAN in our DFT code: both charges' relaxations, the points of both curves, and the searches for lower electronic states (126 atoms): 384 s on one H100.", "DD-r²SCAN relaxation of the perfect supercell, and band edges in the primitive cell, in our DFT code (126 atoms): 15 s on one H100.", "HISS in our DFT code: both charges' relaxations, the points of both curves, and the searches for lower electronic states (126 atoms): 288 s on one H100.", "HISS relaxation of the perfect supercell, and band edges in the primitive cell, in our DFT code (126 atoms): 29 s on one H100.", "r²SCAN in our DFT code: both charges' relaxations, the points of both curves, and the searches for lower electronic states (126 atoms): 1,085 s on 32 vCPUs (AMD EPYC 9755).", "r²SCAN relaxation of the perfect supercell, and band edges in the primitive cell, in our DFT code (126 atoms): 13 s on 32 vCPUs (AMD EPYC)."]}